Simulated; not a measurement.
{"formula": "Ag2NiInF8", "space_group": "P2/m", "property": "magnetic moments under pressure", "method": {"name": "r²SCAN+U (U = 2.4 eV on Ni), from cells of slightly less and more volume with the shape and atoms relaxed, at 0 K", "program": "dft", "known_error": "In our tests of r²SCAN on three strongly magnetic metals, the net moment's fall with pressure was within 12% of the measured one in two of them, but three times too small in YFe₂, and in 29 crystals whose d ln m/d ln V was 1 or more, another meta-GGA found no magnetic order in half, and typically differed by a factor of two in the rest."}, "notes": ["The remaining notes are on the crystal's structure and ground state.", "r²SCAN+U can choose the wrong magnetic order, or give one to a crystal that really has none."], "caution": "The crystal's structure or ground state is in some doubt; see the notes after the results.", "values": {"log_moment_slope_with_log_volume": null, "hydrostatic_bulk_modulus_GPa": null}, "structure": {"cell": {"a": 5.146, "b": 6.497, "c": 5.175, "beta": 93.87}, "sites": [["Ag", "2i", 0, 0.2341, 0], ["Ni", "1g", 0.5, 0, 0.5], ["In", "1h", 0.5, 0.5, 0.5], ["F", "2m", 0.2554, 0, 0.1965], ["F", "2n", 0.2282, 0.5, 0.1782], ["F", "4o", 0.3074, 0.246, 0.6474]], "relaxed_in": "r²SCAN+U (U = 2.4 eV on Ni)", "starting_structure": "a calculated one from the Alexandria database"}, "ground_state": {"method": "r²SCAN+U", "program": "dft", "energy_above_hull_meV_per_atom": 46, "magnetic_order": "ferrimagnetic", "kind_of_order_is_decided_in_this_method": false}, "notes_on_the_results": {"notes": ["Under pressure the structure rearranges, with atoms moving by up to 0.21 Å, so the numbers that follow may be far off, and don't count as results. With 2% less and more volume (steps of 0.02 in ln V), and the shape and atoms relaxed, in the same magnetic order, the pressure changes by +0.64 and −0.66 GPa, which is a bulk modulus of 32.7 GPa. Each 1% of volume changes a by 0.41%, b by 0.08% and c by 0.51%, and the angles too. The integral of the spin density's size, which is 0.24 μB per atom, changes by +0.13% when squeezed and by −0.11% when stretched, so d ln m/d ln V is −0.06. The net moment doesn't change.", "The remaining notes are on the crystal's structure and ground state.", "The magnetic order is undecided, since the lowest states are too close to rank with confidence.", "The ground state's Fermi level lies about 0.2 eV below a gap of about 2.1 eV, with 1 hole between them for every 12 atoms.", "The crystal comes out as a metal with its U, which suits insulators: a U favours moments, and an order of charges or orbitals that would open a gap can be missed."]}, "run_times": {"this_property": ["r²SCAN+U relaxation in a fixed cell, 9 runs (12 atoms, 490 k-points, spin-polarised): from 27 s (1 step) to 1.8 min (7 steps) on 16 vCPUs (AMD EPYC), summing to 11 min."]}}